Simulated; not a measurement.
{"fragment": "AlI3", "formula": "AlI3", "covered_by": "hfac*, 4 in the cell, or 2.2 a nm²", "abbreviations": {"hfac": "hexafluoroacetylacetonate, C5HO2F6"}, "face": "θ-CuAl₂(001)", "about": "Part of a network of reactions for the thermal atomic layer deposition of CuAl2 on itself. The slab was cut from the crystal at rev-vdW-DF2's lattice (a = 6.044, c = 4.870 Å), and is 7.1 Å thick, with its lowest 55% of atoms held and Al outermost. In rev-vdW-DF2 it had the lowest surface energy of 29 endings of 9 low-index faces that aren't polar, each in its smallest cell, at chemical potentials midway between those of the film's equilibria with its two neighbouring solids. In rev-vdW-DF2's tests of this slab with Cl, CO and an adatom, a finer k-mesh than the energies' moved an energy of adsorption by up to 0.07 eV (5.8%), a wider cell (where the site was the same) by 0.02 eV (1.8%), and more held layers by 0.10 eV (8.0%), where the percentages are of those energies' mean size. The film is taken to be this form of the crystal, though it may grow in another, or be amorphous.", "method": "Plane-wave PAW DFT in our DFT code. rev-vdW-DF2 made the structures and vibrations, from starts that learned potentials proposed, and r²SCAN+rVV10, optB88-vdW and RPBE are single points on those structures. optB88-vdW is close kin to rev-vdW-DF2, so their agreement shows little. RPBE has no dispersion, so it binds large fragments too weakly, to the slab and to each other. A star marks what is adsorbed. Energies are electronic, with no zero-point energy unless they say so. PET-MAD ran with D3 dispersion. The slab is Al80Cu30, with its lowest 60 atoms held, in a cell of 1.83 nm² by 30 Å, with a dipole correction. Its k-mesh is 2×2 shifted for structures and 3×3 for energies, which are extrapolated from a Gaussian smearing of 0.2 eV. Each energy had a search for lower electronic states. rev-vdW-DF2's also tested for a magnet, and the other methods have spin only where it found one. In a bond or a structure the slab's atoms are marked (s) and the layer's (l), and z is from the slab's highest atom under the layer alone. Atoms count as bonded within 1.22 times the sum of their covalent radii plus 0.1 Å, and hollows of different stacking aren't told apart. Wavenumbers are with the slab held still, so by the reduced mass the stretch of a bond to one of its atoms is too low, by up to about half where that atom is much the lighter. The layer is held still too, so the stretch of a heavy atom's bond to one of its light atoms can be several times too low. The layer's copies are spectators, and whatever the equation names is added to them. Every structure has that same count, which stay whole on the slab but are arranged anew, and its energy is taken against the layer alone, as its own search arranged it, which needn't be the lowest way. What is added can squeeze the spectators into the rest of a small cell, which can cost more than on a wide face at this coverage. Only a metal atom that is added, bare or in a complex, may bond to spectators, and not if one of its ligands is their like. Any other bond to one counts as another species, and so as another step. Whether such a layer would form, or last at a process's temperature, isn't tested here.", "the_layer_alone_in_rev-vdW-DF2": {"copies_by_their_bonds": {"C to 1 Al; O to 1 Al; O to 2 Al": 2, "C to 1 Al; O to 2 Al (×2)": 2}}, "known_errors": ["Against 9 binding energies of H, O and small molecules on Ru, Rh and Ir, derived from measurements, the mean absolute error was 0.33 eV (29% of the mean size) in rev-vdW-DF2, 0.49 (43%) in r²SCAN+rVV10, 0.33 (29%) in optB88-vdW and 0.29 (25%) in RPBE. In rev-vdW-DF2, all of them were too strong. RPBE's error is mostly that of NH₃ and two alkanes, which it binds too weakly or not at all. In rev-vdW-DF2, 7 differences between them of over 0.2 eV (0.61 on average) were 25% off, and 100% had the right sign. So rev-vdW-DF2 missed our pass mark (0.2 eV and 25%, with differences under 50% off and 85% right in sign). Trends between faces are barely tested. No measured case had a halogen, a precursor or a large ligand, or was on Mo or a compound.", "In all 26 whole reactions that were checked against tabulated enthalpies (of metal halides, carbonyls and RuO₄), all four methods put the way from the gaseous precursor to the film too far uphill, by a mean 1.6 to 1.9 eV a molecule (47% to 57% of the mean size). Their spread doesn't show this error, and how it's shared among the steps is unknown.", "That check is of clean faces. Among spectators only two values were checked, water's binding among O on Ru and CO's barrier to burning among O on Rh (with 0.44 of a layer, against the measured 0.5), and the mean absolute error was 0.18 eV (20% of the mean size) in rev-vdW-DF2, 0.33 (37%) in r²SCAN+rVV10, 0.18 (21%) in optB88-vdW and 0.27 (30%) in RPBE. These are too few for a pass.", "A lower arrangement may exist. A fragment that is no step's reactant has seldom had such a start.", "Of 161 random states and tops on covered faces, a search twice as long from another seed found one lower by over 0.1 eV for 29 (18%), by 1.12 eV at most, and only a higher one for 25. It found one for 1 of the 2 that had none.", "In 14 random cases with no spin in the narrower cells, VASP's r²SCAN+rVV10 gave the saddles' heights over their two ends within 0.008 eV of this program's on average (1.0% of their mean size), and 0.04 eV at worst."], "search": "The learned potential PET-MAD relaxed 112 starts, and then 144 changes to the lowest. The starts brought the free molecule down onto the layer or into a hole in it, or took its poses from the clean face, so a lower form may lie behind a barrier. Some were set aside, as a spectator broke up (33 starts); it broke up (6 starts). Another learned potential relaxed the lowest again. DFT relaxed 6 of the proposed structures.", "reaction": "AlI3(g) → AlI3*", "its_energy_eV": {"covered": {"rev-vdW-DF2": -0.86, "r²SCAN+rVV10": -1.04, "optB88-vdW": -1.08, "RPBE": 0.89, "range": "1.97 eV, 204% of their mean size (0.22 eV without RPBE)", "signs": "differ, but only by RPBE's"}, "clean": {"rev-vdW-DF2": -2.18, "r²SCAN+rVV10": -2.13, "optB88-vdW": -2.28, "RPBE": -1.3}}, "rise_from_the_clean_face_eV": {"rev-vdW-DF2": 1.31, "r²SCAN+rVV10": 1.09, "optB88-vdW": 1.19, "RPBE": 2.18, "range": "1.09 eV, 76% of their mean size (0.22 eV without RPBE)", "signs": "agree"}, "in_rev-vdW-DF2": {"bonded": "I to 1 Al (×2); Al to a spectator's C", "bonded_on_the_clean_face": "Al to 1 Al; I to 1 Al (×2)", "bonds_to_the_slab_Å": {"I2–Al(s)": [2.84], "I4–Al(s)": [2.97]}, "own_bonds_Å": {"Al1–I2": 2.66, "Al1–I3": 2.49, "Al1–I4": 2.59}, "bader_charge_e": 0.07, "bader_charges_e": {"Al1": 2.08, "I2": -0.67, "I3": -0.69, "I4": -0.66}, "work_function_eV": {"the_layer_alone": 4.97, "with_it": 4.95}, "wavenumbers_cm-1": "21 29 47 64 66 76 85 89 121 273 330 390", "to_the_nearest_spectators_Å": ["Al1–C(l) 2.08", "I4–F(l) 3.29", "I4–F(l) 3.33"], "structure_Å": "Al1 0.00 0.00 3.76; I2 -1.61 -1.86 2.75; I3 -0.22 0.01 6.24; I4 -0.96 2.11 2.61; Al(s) -0.62 -1.80 0.09; Al(s) -0.57 2.71 -0.27; C(l) 1.80 -0.36 2.80; F(l) -1.17 5.33 3.27; F(l) -4.21 2.42 3.23"}, "notes": ["Some of the clean face's values are from a cell of another width.", "AlI3* is bound differently on the clean face (Al to 1 Al; I to 1 Al (×2)), so the two faces' values are of unlike states."], "doubts": ["Some of these results are doubtful; see the notes after them."], "notes_on_the_results": {"doubts": ["AlI3*, with the layer, moves an atom of the slab by about 0.8 Å, so it doesn't simply lie on the face as that was cut.", "In rev-vdW-DF2 2 of 6 starts of AlI3* didn't stay as they were. The lowest of those bonded to a spectator, or changed or pushed off one, 1.53 eV below the given state, which may be short-lived.", "In rev-vdW-DF2 1 of 5 starts of AlI3* on the clean face didn't stay as they were. The lowest of those became AlI2* + I*, 0.08 eV above the given state, which may be short-lived."]}, "run_times": ["a search for a fragment's layers with the learned potential PET-MAD (208 atoms): 3,384 s on 16 vCPUs (AMD EPYC).", "anneals by molecular dynamics, and relaxations with a learned potential, and not DFT (166 atoms): 98 s on one shared H100.", "relaxations with a learned potential, and not DFT, 2 runs (166 to 170 atoms): 2 s each on one shared H100.", "rev-vdW-DF2 relaxation of a slab in our DFT code, 11 runs (166 to 170 atoms): 114 to 1,824 s each on 16 vCPUs (AMD EPYC, Intel Xeon).", "rev-vdW-DF2 single point on a slab in our DFT code, with a search for lower electronic states, 3 runs (166 atoms): 57 to 302 s each on 16 vCPUs (AMD EPYC).", "a search for a fragment's poses with the learned potential PET-MAD (114 atoms): 741 s on 16 vCPUs (AMD EPYC).", "a search for a fragment's poses among spectators with the learned potential PET-MAD (170 atoms): 4,136 s on 16 vCPUs (AMD EPYC).", "a run of our DFT code that needed more memory, 3 runs (166 to 170 atoms): 266 to 1,099 s each on 16 vCPUs (AMD EPYC, Intel Xeon).", "rev-vdW-DF2 single point on a slab in our DFT code, with a search for lower electronic states, 3 runs (166 to 170 atoms): 201 to 294 s each on 32 vCPUs (AMD EPYC).", "r²SCAN+rVV10 single point on a slab in our DFT code, with a search for lower electronic states, 4 runs (166 to 170 atoms): 348 to 1,177 s each on 16 vCPUs (AMD EPYC, Intel Xeon).", "optB88-vdW single point on a slab in our DFT code, with a search for lower electronic states, 4 runs (166 to 170 atoms): 88 to 343 s each on 16 vCPUs (AMD EPYC, Intel Xeon).", "RPBE single point on a slab in our DFT code, with a search for lower electronic states, 4 runs (166 to 170 atoms): 89 to 192 s each on 16 vCPUs (AMD EPYC, Intel Xeon).", "rev-vdW-DF2 force constants of an adsorbate by finite differences in our DFT code (170 atoms): 639 s on 16 vCPUs (AMD EPYC).", "rev-vdW-DF2 relaxation with a molecule's height held in our DFT code, with the learned potential PET-MAD choosing the steps (170 atoms): 432 s on 16 vCPUs (Intel Xeon)."]}